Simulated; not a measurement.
{"formula": "KReO4", "space_group": "I4_1/a", "property": "elastic stiffness", "method": {"name": "r²SCAN, from the stresses under strains of about 1% with the atoms relaxed, at 0 K", "program": "our DFT code", "known_error": "In our tests of r²SCAN on semiconductors and insulators without moments, the bulk modulus was typically 6% from the measured one (167 crystals), and the shear modulus 4%, mostly too high (57)."}, "notes": ["The constants are the independent ones, in Voigt's notation, with x along a and y in the plane of a and b.", "The first three moduli are a polycrystal's, as Hill's means of Reuss's and Voigt's bounds, and they give the sound speeds and the Debye temperature. The hydrostatic bulk modulus is a single crystal's, in the limit of zero pressure. The minimum conductivity is Cahill's estimate of what vibrations alone would carry in the same solid fully disordered, at high temperature, and isn't the crystal's.", "An elastically stable crystal can still have unstable vibrations.", "The values leave out spin–orbit coupling.", "The remaining notes are on the crystal's structure and ground state.", "The gap in r²SCAN is typically 20 to 30% too narrow, by our tests."], "values": {"bulk_modulus_GPa": 25.4, "shear_modulus_GPa": 13.7, "young_modulus_GPa": 34.9, "poisson_ratio": 0.27, "elastically_stable": true, "elastic_constants_GPa": {"C11": 40.5, "C12": 18.5, "C13": 17.4, "C33": 41.1, "C44": 15.6, "C66": 16.4, "C16": -3.7}, "density_g_per_cm3": 4.73, "hydrostatic_bulk_modulus_GPa": 25.4, "bulk_modulus_bounds_GPa": [25.4, 25.4], "shear_modulus_bounds_GPa": [13.3, 14.1], "universal_anisotropy_index": 0.3, "bulk_over_shear_modulus": 1.85, "young_moduli_along_x_y_z_GPa": [27.9, 27.9, 30.8], "linear_compressibilities_along_x_y_z_per_TPa": [13.0, 13.0, 13.3], "longitudinal_sound_speed_km_per_s": 3.04, "transverse_sound_speed_km_per_s": 1.7, "mean_sound_speed_km_per_s": 1.89, "debye_temperature_K": 220, "minimum_lattice_thermal_conductivity_W_per_m_K": 0.54}, "measured": ["Measured: bulk modulus 18 GPa.", "Measured: density 4.68 g/cm³ (tetragonal)."], "structure": {"origin_choice": 2, "cell": {"a": 5.697, "c": 12.506}, "sites": [["K", "4a", 0, 0.25, 0.125], ["Re", "4b", 0, 0.25, 0.625], ["O", "16f", 0.1243, 0.0334, 0.7038]], "relaxed_in": "r²SCAN", "starting_structure": "a measured one from the Crystallography Open Database"}, "ground_state": {"method": "r²SCAN", "program": "our DFT code", "energy_above_hull_meV_per_atom": 0, "magnetic_order": "none"}, "repeats": [{"of": "small strains", "report": ["VASP relaxed and strained the crystal again, in r²SCAN.", "Elastic constants in GPa (atoms relaxed under strains of about 1%, x along a and y in the plane of a and b): C₁₁ = 40.5, C₁₂ = 18.8, C₁₃ = 17.7, C₃₃ = 41.4, C₄₄ = 15.6, C₆₆ = 16.3, C₁₆ = −3.7.", "A polycrystal, by Hill's mean: bulk modulus 25.7 GPa, shear modulus 13.6 GPa, Young's modulus 34.8 GPa, Poisson's ratio 0.27."], "run_times": {"this_calculation": ["The learned potential PET-OMat, finite-difference Hessian to precondition DFT's relaxation, 5 runs (12 atoms): 10 to 11 s each on 4 vCPUs (Intel Xeon), summing to 53 s."]}}], "notes_on_the_results": {"notes": ["The remaining notes are on the crystal's structure and ground state.", "The crystal's relaxation began in space group I4_1 with 12 atoms in the primitive cell, and ended within 0.03 Å of the higher symmetry of space group I4_1/a.", "An estimate puts this formula's other structure higher. It rests on a stored DFT result in our DFT code's r²SCAN+rVV10, shifted by a fit to the scale of our DFT code's r²SCAN. Only the shift depends on a structure that a learned potential relaxed."]}, "run_times": {"this_property": ["Our DFT code, r²SCAN relaxation in a fixed cell for the elastic constants, 5 runs (12 atoms, 5×5×5 k-mesh): from 6 s (1 step) to 17 s (5 steps) on 16 vCPUs (AMD EPYC), summing to 59 s."]}}